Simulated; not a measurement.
{"formula": "Hf3TaNi2", "space_group": "Fmm2", "property": "electric field gradients and quadrupole couplings", "method": {"name": "r²SCAN", "program": "our DFT code", "known_error": "In our tests on 74 crystals, 83 quadrupole couplings of various elements lay typically 10% from the measured ones, and within 25% four times in five, though small ones can be far off."}, "notes": ["The gradients are for atoms at rest. Vzz is the tensor's principal value of largest size. A coupling is the size of eQVzz/h, for the isotope's tabulated quadrupole moment Q (Stone, IAEA, INDC(NDS)-0833, 2021). A site's number counts its element's sites in the structure's order.", "Spin–orbit coupling is left out, which can move the gradients at and beside Hf and Ta. In our tests it moved some heavy elements' by next to nothing, and Bi's in Bi₂Se₃ by over half.", "The gradient at Ni is less sure than the known error says. In our repeats of gradients over 0.3 × 10²¹ V/m² that passed our other checks, our DFT code's and VASP's sizes differed by over a quarter at 17 of 48 sites of Ni and 12 of 44 of Ir, against 4% of all others."], "caution": "Some of these results are doubtful; see the notes after them.", "values": {"sites": {"Hf1": {"Vzz_1e21_V_per_m2": 10.8, "asymmetry": 0.34, "Vzz_axis": "along c (towards a neighbouring Ta)", "isotope": "177Hf", "quadrupole_coupling_size_MHz": 877, "highest_NQR_line_MHz": 186}, "Hf2": {"Vzz_1e21_V_per_m2": -16.5, "asymmetry": 0.68, "Vzz_axis": "along c", "isotope": "177Hf", "quadrupole_coupling_size_MHz": 1343, "highest_NQR_line_MHz": 274}, "Ta": {"Vzz_1e21_V_per_m2": 11.6, "asymmetry": 0.87, "isotope": "181Ta", "quadrupole_coupling_size_MHz": 890, "highest_NQR_line_MHz": 175}, "Ni": {"Vzz_1e21_V_per_m2": -2.27, "asymmetry": 0.31, "isotope": "61Ni", "quadrupole_coupling_size_MHz": 8.89, "highest_NQR_line_MHz": 4.51}}}, "structure": {"cell": {"a": 5.097, "b": 9.023, "c": 8.875}, "sites": [["Hf", "4a", 0, 0, 0], ["Hf", "8c", 0, 0.161, 0.3391], ["Ta", "4a", 0, 0, 0.6748], ["Ni", "8b", 0.25, 0.25, 0.0903]], "relaxed_in": "r²SCAN", "starting_structure": "a calculated one from the Open Quantum Materials Database"}, "ground_state": {"method": "r²SCAN", "program": "our DFT code", "energy_above_hull_meV_per_atom": 48, "magnetic_order": "none"}, "notes_on_the_results": {"notes": ["At Ta and Ni, a coarser mesh of k-points may change the gradient by up to a quarter, or by 0.04 × 10²¹ V/m² where it is small.", "Where the asymmetry is near 1, Vzz's sign and axis say little."]}, "run_times": {"this_property": ["Our DFT code, r²SCAN single point with electric field gradients (6 atoms, 16×16×16 k-mesh): 47 s on 16 vCPUs (AMD EPYC).", "Our DFT code, r²SCAN single point with electric field gradients (6 atoms, 1,920 k-points): 1.7 min on 4 vCPUs (AMD EPYC).", "Together these used 19 vCPU-minutes."]}}